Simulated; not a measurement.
{"formula": "Rb2Ni(SeO4)2·6H2O", "space_group": "P2_1/c", "property": "band gap", "method": {"name": "HSE06, without phonons or spin–orbit coupling", "program": "dft", "known_error": "In our tests on 44 magnetic insulators of 3d metals, HSE06 missed the measured gap, mostly an edge of absorption, by 0.7 eV on average, and was usually too wide."}, "notes": ["The least direct gap is taken within one spin.", "Excitations within a partly filled d shell can absorb light far below this gap.", "Coordinates of k are in the reciprocal axes of the conventional cell.", "The remaining notes are on the crystal's structure and ground state.", "r²SCAN+U can choose the wrong magnetic order, or give one to a crystal that really has none."], "caution": "The crystal's structure or ground state is in some doubt; see the notes after the results.", "structure": {"cell": {"a": 6.348, "b": 12.548, "c": 9.255, "beta": 105.22}, "sites": [["Rb", "4e", 0.343, 0.1553, 0.6359], ["Ni", "2a", 0, 0, 0], ["H", "4e", 0.0018, 0.6821, 0.6432], ["H", "4e", 0.0715, 0.5932, 0.7659], ["H", "4e", 0.0911, 0.1246, 0.2401], ["H", "4e", 0.3121, 0.0883, 0.2051], ["H", "4e", 0.3355, 0.5543, 0.4052], ["H", "4e", 0.3227, 0.6379, 0.5269], ["Se", "4e", 0.2693, 0.6369, 0.0945], ["O", "4e", 0.0269, 0.1078, 0.8339], ["O", "4e", 0.0378, 0.6802, 0.124], ["O", "4e", 0.1606, 0.1104, 0.1592], ["O", "4e", 0.2233, 0.5643, 0.9417], ["O", "4e", 0.294, 0.5625, 0.4995], ["O", "4e", 0.4029, 0.5627, 0.2364], ["O", "4e", 0.4252, 0.7395, 0.0811]], "relaxed_in": "r²SCAN+U (U = 2.4 eV on Ni)", "starting_structure": "a measured one from the Crystallography Open Database"}, "values": {"band_gap_eV": 5.56, "gap_type": "indirect", "valence_top_at": "zone-boundary point k = (0.5, 0, 0)", "conduction_bottom_at": "Γ", "least_direct_gap_eV": 5.68, "least_direct_gap_at": "Γ", "sizes_of_the_largest_moments_within_atomic_spheres_μB": {"Ni": 1.74}}, "ground_state": {"method": "r²SCAN+U", "program": "dft", "energy_above_hull_meV_per_atom": 0, "band_gap_eV": 4.32, "magnetic_order": "ferromagnetic", "kind_of_order_is_decided_in_this_method": false}, "notes_on_the_results": {"notes": ["Both edges belong to the majority spin.", "The remaining notes are on the crystal's structure and ground state.", "The magnetic order is undecided, since the lowest states are too close to rank with confidence."]}, "run_times": {"this_property": ["HSE06 single point with band energies (62 atoms, 12 k-points, bands at 6 k-points, spin-polarised): 96 s on 32 vCPUs (AMD EPYC)."]}}